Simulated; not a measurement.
{"formula": "WMo3", "space_group": "Immm", "property": "optical response and colour of a metal", "method": {"name": "r²SCAN", "program": "dft", "known_error": "In our tests on 21 metals, its reflectance near 633 nm missed the measured one by 4 percentage points in the median, but by 19 to 28 in copper, TiN and AuAl₂, and in an earlier test by 38 in VN."}, "notes": ["The spectrum is that of independent particles, without local fields or spin–orbit coupling. The free electrons' damping isn't calculated, but taken as 0.1 eV. The transitions between bands are smeared by 0.1 eV, and their lifetimes, which would smooth peaks and dips, are left out.", "A reflectance is a flat surface's at normal incidence, and the colour is that of its mirror reflection in daylight. They and ε are means over polarisations. The film is free-standing and has that mean ε, and the sunlight is AM1.5G. The sphere is far smaller than the wavelength, and a value for a range is a mean over photon energy.", "The lowest plasmon is taken as the first energy at which ε₁ rises through zero with an ε₂ under 2, or under 5 if that zero is sharp. The strongest peak of energy loss can lie far higher. Over 8 eV ε₁ often grazes zero, so the plasmon can be many eV wide, and another zero could have counted. Its energy hasn't been tested against measurement."], "structure": {"cell": {"a": 3.155, "b": 4.463, "c": 8.927}, "sites": [["W", "2a", 0, 0, 0], ["Mo", "2c", 0.5, 0.5, 0], ["Mo", "4j", 0.5, 0, 0.25]], "relaxed_in": "r²SCAN", "starting_structure": "a calculated one from the Alexandria database"}, "values": {"unscreened_plasma_energy_of_free_electrons_eV": 8.02, "least_unscreened_plasma_energy_over_polarisations_eV": 7.94, "polarisation_of_plasmon_and_onset": "none, as they are those of the mean ε", "lowest_plasmon_eV": 11.02, "interband_onset_eV": null, "reflectance_percent": {"450 nm": 60, "550 nm": 58, "633 nm": 59, "650 nm": 58}, "permittivity_at_633_nm": {"ε1": 4.7, "ε2": 31}, "interband_ε2": {"0.5 eV": 21, "0.75 eV": 22, "1 eV": 21, "1.25 eV": 18, "1.5 eV": 21, "2 eV": 30, "3 eV": 24, "5 eV": 27}, "colour_CIELAB": {"L*": 81, "a*": 1, "b*": -1, "C*": 1}, "sunlight_absorbed_by_an_opaque_piece_percent": 35, "daylight_through_a_10_nm_film_percent": 14, "width_of_hyperbolic_range_eV": 0.0, "absorption_of_a_small_sphere_in_water_um2_per_um3": {"400 to 700 nm": 9.1, "700 to 1350 nm": 4.9}, "mean_interband_ε2_from_800_to_2500_nm": 20}, "ground_state": {"method": "r²SCAN", "program": "dft", "energy_above_hull_meV_per_atom": 2, "magnetic_order": "none"}, "notes_on_the_results": {"notes": ["The free electrons' plasma energy is 8.02 eV (8.1 along a, 7.9 along b and 8.1 along c). The mean ε₁ first rises through zero at 1.50 eV, but with an ε₂ of 23 that is too damped to count as a plasmon. The lowest zero that is sharp, or has little loss, is the plasmon at 11.02 eV.", "Up to 8 eV, the mean ε₂ of the transitions between bands has local peaks of 30 at 2.0 eV and 27 at 4.8 eV. It is already over 1 at 0.3 eV, the lowest energy that is looked at, so no onset is given. A clear window, in which it stays under 1 just above the plasmon, is looked for only where the plasmon lies under 5 eV.", "Between 0.5 and 5 eV, a small sphere of it in water absorbs with its most prominent peak at 1.44 eV, where its cross-section for each volume is 7.1 μm² per μm³ and ε is −2.7 + 22i for the polarisation that absorbs most. By 5 eV that cross-section has risen further, to 18. The sphere's plasmon needs ε₁ near −3.5 and a small ε₂.", "From 3.38 eV to 3.45 eV, ε₁ is negative for one polarisation and positive for another. But to count as hyperbolic it has to be larger in size than ε₂ in both, and no such range is 0.05 eV wide. Within that stretch it comes nearest at 3.41 eV, where ε is −0.24 + 21i along a, −0.22 + 21i along b and 0.20 + 21i along c."]}, "run_times": {"this_property": ["r²SCAN single point with independent-particle optics (4 atoms, 960 k-points, 40 empty bands): 7.5 min on 4 vCPUs (AMD EPYC)."]}}